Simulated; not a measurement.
{"formula": "Pd8Si2Se", "space_group": "C2/m", "property": "relaxed structure and formation energy", "method": {"name": "r²SCAN", "program": "dft", "known_error": "On alloys and other crystals with few anions or none in our tests, it missed measured formation enthalpies by 0.05 eV per atom and volumes by 1.5% on average. Its competing phases and elements may have used any of our builds. Put on one zero, their energies agreed within 0.13 meV per atom in nine of ten, but about one magnetic run in fifty ended in another state."}, "notes": ["A learned potential took the relaxation's first steps, and DFT finished it. No distortion of lower symmetry was looked for, except any that an order of spins or orbitals brings, so the crystal may be unstable against one.", "The hull is built from a list of measured and predicted phases of these elements, in the same method. Most of those were relaxed by a learned potential and then loosely by DFT, which in a few left the potential's cell as it was.", "In our tests the cohesive energies of 22 transition metals missed by 0.4 eV per atom on average, and a compound carries its elements' errors in proportion.", "The states at the Fermi level are averaged over about 0.1 eV.", "A label such as Pd1 counts that element's sites, in the structure's order.", "Our list of phases has no other structure of this formula, so none was compared."], "structure": {"cell": {"a": 14.865, "b": 3.9, "c": 6.012, "beta": 108.51}, "sites": [["Pd", "4i", 0.0938, 0, 0.4701], ["Pd", "4i", 0.1751, 0, 0.964], ["Pd", "4i", 0.2948, 0, 0.6798], ["Pd", "4i", 0.4639, 0, 0.2403], ["Si", "4i", 0.3151, 0, 0.3051], ["Se", "2a", 0, 0, 0]], "relaxed_in": "r²SCAN", "before_relaxation": {"source": "a calculated one from the Alexandria database", "space_group": "C2/m", "cell": {"a": 14.882, "b": 3.987, "c": 6.013, "beta": 108.62}, "sites": [["Pd", "4i", 0.0941, 0, 0.4681], ["Pd", "4i", 0.1744, 0, 0.9645], ["Pd", "4i", 0.2961, 0, 0.6822], ["Pd", "4i", 0.4649, 0, 0.238], ["Si", "4i", 0.3156, 0, 0.3051], ["Se", "2a", 0, 0, 0]]}}, "values": {"formation_energy_eV_per_atom": -0.493, "energy_above_hull_meV_per_atom": 25, "cohesive_energy_eV_per_atom": 4.55, "band_gap_eV": 0.0, "states_at_fermi_level_per_eV_per_atom": 0.32, "unenhanced_sommerfeld_coefficient_mJ_per_K2_per_mol_of_atoms": 0.76, "density_g_per_cm3": 9.91, "volume_Å3_per_atom": 15.02, "magnetic_order": "none", "dimensions_of_bonding": 3, "is_polar": false, "nearest_neighbours_Å": {"Pd–Si": 2.36, "Pd–Se": 2.58}, "neighbours": {"Pd1": "2 Si at 2.51 Å, 1 Se at 2.73 Å and 9 Pd at 2.78 to 2.92 Å", "Pd2": "3 Si (1 at 2.41 and 2 at 2.57 Å), 1 Se at 2.68 Å and 8 Pd (2 at 2.82, 4 at 2.83 and 2 at 2.89 Å)", "Pd3": "3 Si (1 at 2.37 and 2 at 2.56 Å) and 8 Pd at 2.83 to 2.90 Å", "Pd4": "1 Si at 2.36 Å, 2 Se at 2.58 Å and 7 Pd at 2.78 to 2.96 Å", "Si": "9 Pd at 2.36 to 2.57 Å [tricapped trigonal prism]", "Se": "8 Pd (4 at 2.58, 2 at 2.68 and 2 at 2.73 Å) [distorted SePd₈ cube]"}, "shortest_distances_of_other_pairs_Å": {"Si–Si": 3.9}, "lowest_mixture_of_other_formulas": [{"formula": "Pd3Si", "space_group": "Pnma", "share_of_atoms": 0.667, "formation_energy_eV_per_atom": -0.608, "structure_is_from": "the Materials Project"}, {"formula": "Pd7Se4", "space_group": "P2_12_12", "share_of_atoms": 0.25, "formation_energy_eV_per_atom": -0.302, "structure_is_from": "the Materials Project"}, {"formula": "Pd9Si2", "space_group": "Pnma", "share_of_atoms": 0.083, "formation_energy_eV_per_atom": -0.451, "structure_is_from": "the Materials Project"}], "energy_above_that_mixture_meV_per_atom": 25}, "notes_on_the_results": {"notes": ["The formation energy is relative to fcc Pd (ferromagnetic in r²SCAN, unlike the real metal; the moments lower that metal by about 10 meV per Pd atom), diamond Si and trigonal Se.", "No lower state came from starting with parallel spins."]}, "run_times": {"relaxation_and_ground_state": ["The learned potential PET-MAD, first guess at the structure, which DFT may not use (11 atoms): 12 s on 4 vCPUs (AMD EPYC).", "r²SCAN single point, 2 runs (11 atoms): 28 s (200 k-points, light settings) and 35 s (60 k-points, spin-polarised) on 4 vCPUs (Intel Xeon).", "r²SCAN single point, 3 runs (11 atoms): from 14 s (200 k-points, spin-polarised, light settings) to 21 s (560 k-points) on 16 vCPUs (Intel Xeon), summing to 50 s.", "r²SCAN relaxation, 2 runs (11 atoms, 6 steps): 23 s (240 k-points) and 38 s (560 k-points) on 16 vCPUs (Intel Xeon).", "r²SCAN single point with band energies (11 atoms, 336 k-points, bands at 404 k-points): 28 s on 16 vCPUs (Intel Xeon).", "Together these used 42 vCPU-minutes."]}}